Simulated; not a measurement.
{"subject": "Diffusion of P along the coincidence interface of Ir(111) with Ta-terminated WC-type TaN(0001)", "series": ["Solutes and the host's own atoms diffusing along the coincidence interface of Ir(111) with Ta-terminated WC-type TaN(0001), in which the moving element changes", "Diffusion of P along interfaces of Ir (fcc), in which the liner or cap changes"], "method": "Plane-wave PAW r²SCAN, at a cutoff of 570 eV, with no spin–orbit coupling, zero-point energy, tunnelling or entropy. The periodic cell has 187 sites and one defect, 10.9 Å from its images. Its size is fixed, as are the atoms at its second interface, 13.4 Å away through the Ir and 10.9 Å on the other side. The perfect crystal's cell has 108 sites, and meshes that are about as dense. A learned potential proposed the defect's forms and the hops between them, some of several atoms at once, from 4.5 Å into the Ir, where heights are negative, to 1.0 Å beyond the interface. The guest wasn't tried on the sites of the TaN or inside that, where it may lie lower. An optimiser of ours then relaxed on r²SCAN's forces the forms that might be lowest, and the forms and saddles of the lowest routes, aiming at 0.03 eV/Å, on 4 k-points and with a Gaussian smearing of 0.25 eV. Those runs had no spin. It passed by those of the host's hops that the potential, corrected by the case's DFT results, put about 0.3 eV or more under their route's top. For some lesser hop it found only a path that stays under the route's top, and no saddle. Hops in which atoms pass from site to site in a ring round the cell were left out. Each relaxed hop was traced from end to end, in steps that move no atom by more than about 1 Å, so a short one may have no points but its ends and its top. No frequencies were calculated. Each energy is a single point on 25 k-points, with a search for lower electronic states, extrapolated from a smearing of 0.15 eV. There the program solves a few k-points and interpolates to the rest, and the search's trials take a coarser mesh. The other methods are such single points on r²SCAN's deciding structures, on 25 k-points, scaled to their own volume of Ir: PBEsol (480 eV, lengths × 0.9959) and RPBE (480 eV, lengths × 1.011). Lengths, charges and moments are r²SCAN's. A route is a chain of hops that carries P on without end, at least partly along the named direction, and its migration barrier is its highest point over that defect's lowest form. A guest and its vacancy or extra atom travel together, within about half the cell's width, so routes on which they part are left out. Each activation energy counts from the lowest state in its own cell, so where the interface binds the mover it can have a higher one than the crystal and still carry more. An activation energy adds the cost of forming that defect from the lowest state of P in the same cell, with the host's atoms taken from or given to the perfect crystal.", "known_errors": "In random cases without a gap, a second search, twice as hard and on another potential, changed the easiest direction's value by 0.03 eV on average (2% of the mean value), and by over 0.1 eV in 4 of 32, and the other direction's by 0.02 eV on average (1% of the mean value), and by over 0.1 eV in 3 of 32. In tests, mostly of metals' grain boundaries, a new search in a cell of about twice the area changed the easiest direction's value by 0.15 eV on average (8% of the mean value), and by over 0.1 eV in 7 of 12, and the other direction's by 0.13 eV on average (6% of the mean value), and by over 0.1 eV in 3 of 11. One ordered boundary or interface at 0 K isn't a real one, which is more disordered and has many routes.", "lab_check": "This sort missed its lab check, of activation energies along wires' interfaces. Differences between liners or caps were off by 0.39 eV, or 128% of their measured size. Real liners and caps are often amorphous, and ours are crystals.", "clean_interface": {"method": "r²SCAN", "surface_cells_of_wire_and_partner": [16, 13], "angle_between_their_shortest_lattice_vectors_deg": 13.9, "wire_strain_percent": 0, "partner_principal_strains_percent": [2.7, 2.7], "wire_thickness_A": 13.4, "partner_thickness_A": 10.9, "wire_atoms_in_a_full_layer": 16, "wire_atoms_added_at_the_interface": 0, "wires_outer_layers": [{"atoms": 16, "spacing_from_the_partners_first_layer_A": 2.27}], "pairs_across_the_interface": {"Ir-N": {"shortest_A": 3.61}, "Ir-Ta": {"shortest_A": 2.5, "within_3.73_A": {"pairs_per_nm2": 52.7, "mean_A": 3.01}}}, "work_of_separation_J_m2": 6.1, "work_of_parting_one_layer_within_the_wire_J_m2": 3.76, "found_by": "learned potentials' searches over translations and the number of the wire's atoms, with the lowest forms relaxed in r²SCAN. The orientation and termination were chosen, and the interface was kept sharp."}, "in_the_perfect_crystal": [{"defect": "P on a site", "searched": {"PET-MAD": {"starts": 5, "forms": 1}, "r²SCAN": {"forms": 1}}, "forms": [{"form": "A", "P": {"neighbours_A": {"Ir": [2.43, 2.43, 2.43, 2.44]}, "next_atom_beyond_those_A": 2.73, "Voronoi_volume_A3": 14.0, "from_the_nearest_Ir_site_A": 0.44, "Bader_charge_e": 0.17}, "over_the_lowest_form_eV": {"r²SCAN": 0.0}}], "lowest_form_over_the_lowest_state_of_P_here_eV": {"r²SCAN": 0.0, "PBEsol": 0.0, "RPBE": 0.0}}, {"defect": "P in place of Ir, with one Ir vacancy", "searched": {"PET-MAD": {"starts": 20, "forms": 5, "paths": 14}, "r²SCAN": {"forms": 1, "paths": 1}}, "forms": [{"form": "A", "P": {"neighbours_A": {"Ir": [2.29, 2.29, 2.29, 2.29]}, "next_atom_beyond_those_A": 3.05, "Voronoi_volume_A3": 16.6, "from_the_nearest_Ir_site_A": 1.36, "Bader_charge_e": 0.39}, "emptiest_Ir_site_before_it_was_emptied": {"neighbours_A": {"Ir": [2.72, 2.72, 2.72, 2.72, 2.72, 2.72, 2.72, 2.72, 2.72, 2.72, 2.72, 2.72]}, "next_atom_beyond_those_A": 3.84, "Voronoi_volume_A3": 14.2}, "nearest_atom_to_that_site_now_A": 1.36, "P_to_that_A": 1.36, "over_the_lowest_form_eV": {"r²SCAN": 0.0}}], "lowest_form_over_the_lowest_state_of_P_here_eV": {"r²SCAN": 0.58, "PBEsol": 1.0, "RPBE": 0.66}, "main_hops": [{"hop": 1, "between_forms": ["A", "A"], "atoms_that_move_A": [["Ir", 2.6], ["P", 1.36]], "P_at_the_top": {"neighbours_A": {"Ir": [2.22, 2.35, 2.35, 2.35, 2.35]}, "next_atom_beyond_those_A": 2.78, "Voronoi_volume_A3": 12.6, "Bader_charge_e": 0.3}, "top_over_its_two_ends_eV": {"r²SCAN": [1.55, 1.55]}, "top_over_the_lowest_form_eV": {"r²SCAN": 1.55}}], "lowest_route_in_any_direction": {"hops_in_a_repeat": 2, "repeat_A": 2.72, "highest_hop": 1, "migration_barrier_eV": {"r²SCAN": 1.55, "PBEsol": 1.59, "RPBE": 1.4}}}, {"defect": "P as an interstitial, or on a site beside an interstitial Ir atom", "not_calculated": "The learned potential put this defect's forms, and any routes that it found, over 1 eV above another's."}], "at_the_interface": [{"defect": "P on a site", "searched": {"PET-MAD": {"starts": 28, "forms": 12}, "r²SCAN": {"forms": 2}}, "forms": [{"form": "A", "P": {"height_A": -1.61, "neighbours_A": {"Ir": [2.41, 2.42, 2.44, 2.45, 2.48, 2.53, 2.84, 3.01, 3.05], "Ta": [2.6]}, "next_atom_beyond_those_A": 3.58, "Voronoi_volume_A3": 13.3, "from_the_nearest_Ir_site_A": 0.37, "Bader_charge_e": -0.07}, "over_the_lowest_form_eV": {"r²SCAN": 0.0}}], "lowest_form_over_the_lowest_state_of_P_here_eV": {"r²SCAN": 0.0, "PBEsol": 0.0, "RPBE": 0.0}}, {"defect": "P in place of Ir, with one Ir vacancy", "searched": {"PET-MAD": {"starts": 292, "forms": 344, "paths": 603}, "r²SCAN": {"forms": 41, "paths": 24, "further_tops_looked_at": 10}}, "forms": [{"form": "A", "P": {"height_A": -1.51, "neighbours_A": {"Ir": [2.27, 2.28, 2.31, 2.38, 2.5], "Ta": [2.57]}, "next_atom_beyond_those_A": 2.95, "Voronoi_volume_A3": 13.4, "from_the_nearest_Ir_site_A": 0.72, "Bader_charge_e": 0.08}, "emptiest_Ir_site_before_it_was_emptied": {"height_A": -1.16, "neighbours_A": {"Ta": [2.52, 3.09, 3.21], "Ir": [2.65, 2.66, 2.72, 2.73, 2.74, 2.77, 2.77, 2.78, 2.82]}, "next_atom_beyond_those_A": 3.81, "Voronoi_volume_A3": 15.0}, "nearest_atom_to_that_site_now_A": 1.76, "P_to_that_A": 4.79, "host_atoms_well_off_their_sites": 5, "over_the_lowest_form_eV": {"r²SCAN": 0.0}}, {"form": "B", "P": {"height_A": -0.96, "neighbours_A": {"Ir": [2.24, 2.28, 2.33, 2.37]}, "next_atom_beyond_those_A": 2.61, "Voronoi_volume_A3": 12.9, "from_the_nearest_Ir_site_A": 0.55, "Bader_charge_e": -0.15}, "emptiest_Ir_site_before_it_was_emptied": {"height_A": -1.1, "neighbours_A": {"Ir": [2.63, 2.69, 2.69, 2.73, 2.76, 2.77, 2.78, 2.81, 2.9], "Ta": [2.71, 2.72, 3.11]}, "next_atom_beyond_those_A": 3.87, "Voronoi_volume_A3": 14.9}, "nearest_atom_to_that_site_now_A": 1.69, "P_to_that_A": 2.99, "host_atoms_well_off_their_sites": 2, "over_the_lowest_form_eV": {"r²SCAN": 0.68}}, {"form": "C", "P": {"height_A": -1.1, "neighbours_A": {"Ir": [2.22, 2.23, 2.26]}, "next_atom_beyond_those_A": 2.5, "Voronoi_volume_A3": 13.2, "from_the_nearest_Ir_site_A": 0.47, "Bader_charge_e": -0.04}, "emptiest_Ir_site_before_it_was_emptied": {"height_A": -1.16, "neighbours_A": {"Ta": [2.52, 3.09, 3.21], "Ir": [2.65, 2.66, 2.72, 2.73, 2.74, 2.77, 2.77, 2.78, 2.82]}, "next_atom_beyond_those_A": 3.81, "Voronoi_volume_A3": 15.0}, "nearest_atom_to_that_site_now_A": 1.45, "P_to_that_A": 2.43, "host_atoms_well_off_their_sites": 6, "over_the_lowest_form_eV": {"r²SCAN": 0.8}}, {"form": "D", "P": {"height_A": -1.48, "neighbours_A": {"Ir": [2.23, 2.25, 2.31, 2.32, 2.48]}, "next_atom_beyond_those_A": 2.84, "Voronoi_volume_A3": 13.4, "from_the_nearest_Ir_site_A": 1.27, "Bader_charge_e": 0.21}, "emptiest_Ir_site_before_it_was_emptied": {"height_A": -1.29, "neighbours_A": {"Ta": [2.5], "Ir": [2.66, 2.66, 2.66, 2.69, 2.69, 2.7, 2.71, 2.74, 2.76]}, "next_atom_beyond_those_A": 3.48, "Voronoi_volume_A3": 14.7}, "nearest_atom_to_that_site_now_A": 1.63, "P_to_that_A": 1.63, "host_atoms_well_off_their_sites": 9, "over_the_lowest_form_eV": {"r²SCAN": 0.82}}, {"form": "E", "P": {"height_A": -1.55, "neighbours_A": {"Ir": [2.26, 2.26, 2.29, 2.36, 2.54, 2.68], "Ta": [2.65]}, "next_atom_beyond_those_A": 3.44, "Voronoi_volume_A3": 13.7, "from_the_nearest_Ir_site_A": 0.7, "Bader_charge_e": 0.09}, "emptiest_Ir_site_before_it_was_emptied": {"height_A": -1.1, "neighbours_A": {"Ir": [2.63, 2.69, 2.69, 2.73, 2.76, 2.77, 2.78, 2.81, 2.9], "Ta": [2.71, 2.72, 3.11]}, "next_atom_beyond_those_A": 3.87, "Voronoi_volume_A3": 14.9}, "nearest_atom_to_that_site_now_A": 1.42, "P_to_that_A": 2.48, "host_atoms_well_off_their_sites": 5, "over_the_lowest_form_eV": {"r²SCAN": 1.22}}], "lowest_form_over_the_lowest_state_of_P_here_eV": {"r²SCAN": 0.4, "PBEsol": 0.78, "RPBE": 0.39}, "main_hops": [{"hop": 1, "between_forms": ["D", "E"], "atoms_that_move_A": [["P", 1.59], ["Ir", 1.24], ["Ir", 1.0], ["Ir", 0.93]], "P_at_the_top": {"height_A": -1.66, "neighbours_A": {"Ir": [2.19, 2.23, 2.27, 2.39, 2.45, 2.65]}, "next_atom_beyond_those_A": 2.86, "Voronoi_volume_A3": 13.1, "Bader_charge_e": 0.19}, "top_over_its_two_ends_eV": {"r²SCAN": [0.54, 0.13]}, "top_over_the_lowest_form_eV": {"r²SCAN": 1.36}}, {"hop": 2, "between_forms": ["one that isn't listed", "one that isn't listed"], "atoms_that_move_A": [["Ir", 1.66]], "Ir_at_the_top": {"height_A": -0.94, "neighbours_A": {"P": [2.26], "Ta": [2.48, 2.74], "Ir": [2.61, 2.74]}, "next_atom_beyond_those_A": 3.0, "Voronoi_volume_A3": 17.8, "Bader_charge_e": -0.71}, "top_over_the_lowest_form_eV": {"r²SCAN": 1.64}}, {"hop": 3, "between_forms": ["C", "B"], "atoms_that_move_A": [["Ir", 1.43], ["Ir", 1.31], ["Ir", 1.18], ["Ir", 0.96]], "Ir_at_the_top": {"height_A": -0.89, "neighbours_A": {"P": [2.29], "Ir": [2.53, 2.67, 2.67, 2.7], "Ta": [2.56, 2.62]}, "next_atom_beyond_those_A": 3.11, "Voronoi_volume_A3": 15.0, "Bader_charge_e": -0.65}, "top_over_its_two_ends_eV": {"r²SCAN": [0.94, 1.05]}, "top_over_the_lowest_form_eV": {"r²SCAN": 1.73}}], "lowest_route_along_[-101]": {"hops_in_a_repeat": 30, "repeat_A": {"[-101]": 5.44, "[1-21]": 9.42}, "highest_hop": 3, "migration_barrier_eV": {"r²SCAN": 1.73, "PBEsol": 1.8, "RPBE": 1.61}}, "lowest_route_along_[1-21]": {"hops_in_a_repeat": 30, "repeat_A": {"[-101]": 5.44, "[1-21]": 9.42}, "highest_hop": 3, "migration_barrier_eV": {"r²SCAN": 1.73, "PBEsol": 1.8, "RPBE": 1.61}}}, {"defect": "P as an interstitial, or on a site beside an interstitial Ir atom", "not_calculated": "The learned potential put this defect's forms, and any routes that it found, over 1 eV above another's."}], "result": {"in the perfect crystal": {"carried_in_r²SCAN_by": "P in place of Ir, with one Ir vacancy", "activation_energy_eV": {"r²SCAN": 2.13, "PBEsol": 2.59, "RPBE": 2.06}}, "along [-101]": {"carried_in_r²SCAN_by": "P in place of Ir, with one Ir vacancy", "activation_energy_eV": {"r²SCAN": 2.13, "PBEsol": 2.58, "RPBE": 2.0}}, "along [1-21]": {"carried_in_r²SCAN_by": "P in place of Ir, with one Ir vacancy", "activation_energy_eV": {"r²SCAN": 2.13, "PBEsol": 2.58, "RPBE": 2.0}}, "segregation_energy_eV_negative_if_bound": {"r²SCAN": -1.22, "PBEsol": -1.15, "RPBE": -1.1}, "easiest_top_over_the_lowest_state_in_the_perfect_crystal_eV": {"r²SCAN": 0.9, "PBEsol": 1.43, "RPBE": 0.9}, "easiest_direction_less_the_perfect_crystal_eV": {"r²SCAN": 0.0, "PBEsol": -0.01, "RPBE": -0.06}, "agreement": "In RPBE the activation energy is lower along the interface. In r²SCAN and PBEsol the difference is within 0.05 eV of zero. They span 0.06 eV, or 100% of the largest.", "with_the_segregation_energy_counted": {"about": "That difference plus the segregation energy is the change in the activation energy of the flux of P, while it's dilute and in equilibrium with the perfect crystal. A strongly bound one soon fills its sites, and then gains less.", "easiest_direction_less_the_perfect_crystal_eV": {"r²SCAN": -1.22, "PBEsol": -1.16, "RPBE": -1.16}, "agreement": "The methods agree on the sign. In r²SCAN, PBEsol and RPBE that flux has a lower activation energy along the interface. They span 0.06 eV, or 5% of the largest."}, "log10_rates": {"about": "The common logarithm of (kT/h) exp(−E/kT), per second, with that activation energy as E. The prefactor is assumed, and entropies and correlation are left out, so it may be off by a few powers of ten.", "at_100_C": {"easiest direction": {"r²SCAN": -15.9, "PBEsol": -22.0, "RPBE": -14.1, "spread": 7.9}, "perfect crystal": {"r²SCAN": -15.9, "PBEsol": -22.1, "RPBE": -14.9, "spread": 7.2}}, "at_400_C": {"easiest direction": {"r²SCAN": -2.8, "PBEsol": -6.2, "RPBE": -1.8, "spread": 4.4}, "perfect crystal": {"r²SCAN": -2.8, "PBEsol": -6.2, "RPBE": -2.3, "spread": 3.9}}}}, "structures": {"of": "P in place of Ir, with one Ir vacancy, at the interface, relaxed in r²SCAN", "cell_A": [[10.8748, 0.0, 0.0], [-5.4374, 9.4178, 0.0], [-5.4374, 3.1393, 24.319]], "interface_at_z_A": 12.16, "symbols": "N N N N N N N N N N N N N Ta Ta Ta Ta Ta Ta Ta Ta Ta Ta Ta Ta Ta Ir Ir Ir Ir Ir Ir Ir Ir Ir Ir Ir Ir Ir Ir Ir Ir Ta Ta Ta Ta Ta Ta Ta Ta Ta Ta Ta Ta Ta N N N N N N N N N N N N N Ta Ta Ta Ta Ta Ta Ta Ta Ta Ta Ta Ta Ta N N N N N N N N N N N N N Ta Ta Ta Ta Ta Ta Ta Ta Ta Ta Ta Ta Ta Ir Ir Ir Ir Ir Ir Ir Ir Ir Ir Ir Ir Ir Ir Ir Ir Ir Ir Ir Ir Ir Ir Ir Ir Ir Ir Ir Ir Ir Ir Ir Ir Ir Ir Ir Ir Ir Ir Ir Ir Ir Ir Ir Ir Ir Ir Ir Ir Ir Ir Ir Ir Ir Ir Ir Ir Ir Ir Ir Ir Ir Ir Ir Ir Ir Ir Ir Ir Ir Ir Ir Ir Ir Ir Ir Ir Ir Ir P", "lowest_form_A": [[-4.27, 4.31, 20.46], [-6.35, 6.48, 20.42], [3.69, 3.58, 20.42], [2.5, 8.65, 20.42], [1.63, 5.77, 20.4], [0.8, 2.9, 20.42], [0.4, 10.81, 20.46], [-0.44, 7.93, 20.42], [-1.3, 5.08, 20.42], [-7.56, 11.61, 20.46], [-2.55, 10.1, 20.45], [-3.4, 7.22, 20.45], [-5.48, 9.41, 20.45], [-2.58, 3.98, 21.91], [-4.75, 5.97, 21.91], [5.28, 3.02, 21.91], [-6.69, 8.13, 21.9], [3.24, 5.23, 21.88], [-3.04, 11.8, 21.9], [-8.69, 10.31, 21.91], [1.29, 7.44, 21.88], [0.36, 4.65, 21.88], [-5.88, 11.2, 21.91], [-0.79, 9.56, 21.91], [-1.69, 6.8, 21.9], [-3.81, 8.91, 21.89], [-5.08, 3.49, 24.31], [-6.48, 5.9, 24.12], [-8.05, 8.19, 24.1], [-9.35, 10.52, 24.31], [-2.43, 3.3, 24.31], [-3.69, 5.77, 24.18], [-5.12, 8.14, 24.12], [-6.58, 10.38, 24.18], [0.36, 3.32, 24.12], [-1.06, 5.6, 24.1], [-2.48, 8.16, 24.12], [-3.82, 10.44, 24.12], [3.12, 3.53, 24.1], [1.63, 5.77, 24.04], [0.14, 8.1, 24.12], [-1.15, 10.58, 24.18], [-2.58, 3.89, 13.33], [-4.67, 6.07, 13.26], [5.38, 3.09, 13.22], [4.14, 8.16, 13.3], [3.24, 5.23, 13.32], [2.45, 2.31, 13.27], [2.17, 10.38, 13.29], [1.24, 7.44, 13.29], [0.33, 4.59, 13.31], [-0.45, 1.68, 13.21], [-0.8, 9.59, 13.34], [-1.7, 6.76, 13.36], [-3.76, 8.88, 13.26], [-4.25, 4.34, 14.74], [4.54, 6.48, 14.76], [3.71, 3.57, 14.73], [2.48, 8.67, 14.76], [1.62, 5.77, 14.77], [0.78, 2.87, 14.73], [0.41, 10.85, 14.74], [-0.44, 7.94, 14.8], [-1.31, 5.06, 14.8], [-2.13, 2.17, 14.77], [-2.53, 10.1, 14.76], [-3.4, 7.22, 14.77], [-5.47, 9.39, 14.73], [-2.56, 3.84, 16.18], [-4.66, 6.01, 16.15], [5.39, 3.11, 16.14], [-6.73, 8.19, 16.16], [3.3, 5.28, 16.16], [2.47, 2.38, 16.15], [2.06, 10.37, 16.16], [1.22, 7.46, 16.16], [0.37, 4.56, 16.16], [-5.9, 11.08, 16.14], [-0.87, 9.64, 16.18], [-1.72, 6.74, 16.19], [-3.81, 8.91, 16.15], [-4.24, 4.32, 17.6], [-6.32, 6.5, 17.59], [3.72, 3.58, 17.58], [2.48, 8.68, 17.6], [1.63, 5.77, 17.59], [0.79, 2.87, 17.59], [0.38, 10.84, 17.6], [-0.46, 7.94, 17.61], [-1.31, 5.05, 17.61], [-7.57, 11.57, 17.6], [-2.55, 10.11, 17.6], [-3.4, 7.22, 17.6], [-5.48, 9.4, 17.59], [-2.56, 3.85, 19.04], [-4.66, 6.01, 19.03], [5.39, 3.1, 19.03], [-6.73, 8.19, 19.02], [3.3, 5.28, 19.01], [-2.97, 11.8, 19.02], [-8.82, 10.36, 19.04], [1.22, 7.46, 19.02], [0.37, 4.57, 19.02], [-5.9, 11.09, 19.03], [-0.87, 9.63, 19.04], [-1.72, 6.74, 19.04], [-3.81, 8.91, 19.03], [-3.81, 8.91, 2.2], [0.29, 1.9, 2.14], [-1.12, 4.22, 2.1], [-2.5, 6.54, 2.13], [-1.05, 8.87, 2.14], [3.02, 1.81, 2.13], [1.65, 4.2, 2.1], [0.26, 6.54, 2.1], [1.66, 8.93, 2.1], [5.73, 1.83, 2.1], [4.34, 4.17, 2.1], [2.98, 6.58, 2.1], [4.36, 8.96, 2.13], [8.43, 1.88, 2.1], [7.03, 4.19, 2.1], [5.65, 6.54, 2.14], [-2.44, 8.11, 4.36], [1.63, 1.07, 4.36], [0.27, 3.43, 4.34], [-1.1, 5.77, 4.32], [0.28, 8.1, 4.32], [4.35, 1.04, 4.33], [2.98, 3.41, 4.34], [1.63, 5.77, 4.34], [2.99, 8.12, 4.35], [7.07, 1.05, 4.3], [5.69, 3.41, 4.32], [4.33, 5.77, 4.34], [-5.18, 8.12, 4.36], [-1.09, 1.07, 4.34], [-2.46, 3.42, 4.3], [-3.84, 5.77, 4.32], [-1.08, 7.34, 6.56], [-2.45, 9.69, 6.57], [1.62, 2.65, 6.56], [0.27, 4.99, 6.56], [1.62, 7.34, 6.57], [0.26, 9.68, 6.52], [4.33, 2.63, 6.55], [2.98, 5.0, 6.56], [4.34, 7.34, 6.59], [2.97, 9.69, 6.54], [7.06, 2.63, 6.48], [5.7, 4.99, 6.54], [-3.8, 7.33, 6.56], [-5.18, 9.69, 6.56], [-1.11, 2.63, 6.52], [-2.44, 4.98, 6.51], [0.27, 6.56, 8.78], [-1.07, 8.91, 8.78], [2.98, 1.84, 8.78], [1.65, 4.21, 8.79], [2.97, 6.6, 8.82], [1.62, 8.97, 8.77], [5.73, 1.86, 8.7], [4.37, 4.28, 8.77], [5.74, 6.59, 8.82], [4.32, 8.94, 8.79], [8.41, 1.87, 8.7], [7.1, 4.22, 8.64], [-2.41, 6.53, 8.73], [-3.81, 8.91, 8.83], [0.23, 1.85, 8.72], [-1.06, 4.18, 8.76], [1.58, 5.76, 11.17], [-0.41, 7.69, 11.19], [-2.0, 9.8, 11.13], [3.14, 3.44, 11.11], [4.3, 5.85, 11.04], [2.66, 8.17, 11.08], [0.76, 10.21, 11.19], [6.83, 4.58, 11.25], [-5.46, 8.22, 11.09], [-2.16, 2.41, 11.25], [-1.46, 5.18, 11.26], [-3.09, 7.24, 11.18], [-4.34, 10.49, 11.04], [0.36, 3.41, 10.94], [-5.52, 2.95, 10.65]], "top_of_the_easiest_route_A": [[-4.27, 4.31, 20.46], [-6.35, 6.48, 20.42], [3.69, 3.58, 20.42], [2.5, 8.65, 20.42], [1.63, 5.77, 20.4], [0.8, 2.9, 20.42], [0.4, 10.81, 20.46], [-0.44, 7.93, 20.42], [-1.3, 5.08, 20.42], [-7.56, 11.61, 20.46], [-2.55, 10.1, 20.45], [-3.4, 7.22, 20.45], [-5.48, 9.41, 20.45], [-2.58, 3.98, 21.91], [-4.75, 5.97, 21.91], [5.28, 3.02, 21.91], [-6.69, 8.13, 21.9], [3.24, 5.23, 21.88], [-3.04, 11.8, 21.9], [-8.69, 10.31, 21.91], [1.29, 7.44, 21.88], [0.36, 4.65, 21.88], [-5.88, 11.2, 21.91], [-0.79, 9.56, 21.91], [-1.69, 6.8, 21.9], [-3.81, 8.91, 21.89], [-5.08, 3.49, 24.31], [-6.48, 5.9, 24.12], [-8.05, 8.19, 24.1], [-9.35, 10.52, 24.31], [-2.43, 3.3, 24.31], [-3.69, 5.77, 24.18], [-5.12, 8.14, 24.12], [-6.58, 10.38, 24.18], [0.36, 3.32, 24.12], [-1.06, 5.6, 24.1], [-2.48, 8.16, 24.12], [-3.82, 10.44, 24.12], [3.12, 3.53, 24.1], [1.63, 5.77, 24.04], [0.14, 8.1, 24.12], [-1.15, 10.58, 24.18], [-2.59, 3.88, 13.21], [-4.78, 5.89, 13.26], [5.33, 2.98, 13.23], [4.16, 8.13, 13.24], [3.25, 5.17, 13.34], [2.43, 2.28, 13.25], [2.16, 10.3, 13.28], [1.26, 7.41, 13.32], [0.4, 4.52, 13.33], [-0.43, 1.64, 13.32], [-0.8, 9.55, 13.27], [-1.62, 6.72, 13.3], [-3.85, 8.82, 13.35], [-4.26, 4.28, 14.72], [4.54, 6.45, 14.76], [3.71, 3.51, 14.75], [2.5, 8.62, 14.75], [1.63, 5.72, 14.79], [0.8, 2.82, 14.77], [0.4, 10.78, 14.74], [-0.44, 7.91, 14.78], [-1.3, 5.02, 14.74], [-2.13, 2.14, 14.75], [-2.55, 10.03, 14.74], [-3.4, 7.18, 14.75], [-5.49, 9.36, 14.78], [-2.56, 3.81, 16.14], [-4.65, 5.98, 16.15], [5.39, 3.07, 16.14], [-6.73, 8.15, 16.15], [3.3, 5.24, 16.17], [2.47, 2.34, 16.15], [2.06, 10.33, 16.15], [1.22, 7.43, 16.17], [0.37, 4.53, 16.17], [-5.9, 11.06, 16.17], [-0.87, 9.59, 16.15], [-1.72, 6.7, 16.16], [-3.81, 8.87, 16.17], [-4.23, 4.29, 17.59], [-6.32, 6.47, 17.59], [3.73, 3.56, 17.59], [2.48, 8.65, 17.59], [1.63, 5.74, 17.6], [0.8, 2.85, 17.6], [0.38, 10.82, 17.59], [-0.46, 7.92, 17.59], [-1.31, 5.02, 17.59], [-7.58, 11.56, 17.6], [-2.54, 10.09, 17.6], [-3.4, 7.19, 17.6], [-5.48, 9.37, 17.6], [-2.56, 3.84, 19.03], [-4.66, 5.99, 19.03], [5.39, 3.09, 19.03], [-6.73, 8.18, 19.03], [3.3, 5.27, 19.02], [-2.97, 11.79, 19.03], [-8.82, 10.35, 19.03], [1.22, 7.45, 19.02], [0.37, 4.56, 19.02], [-5.9, 11.08, 19.03], [-0.87, 9.62, 19.03], [-1.72, 6.73, 19.03], [-3.81, 8.9, 19.04], [-3.81, 8.93, 2.2], [0.28, 1.92, 2.13], [-1.12, 4.24, 2.1], [-2.5, 6.57, 2.14], [-1.05, 8.9, 2.14], [3.03, 1.83, 2.13], [1.65, 4.23, 2.1], [0.26, 6.56, 2.1], [1.65, 8.96, 2.11], [5.73, 1.86, 2.1], [4.34, 4.2, 2.11], [2.98, 6.61, 2.09], [4.36, 8.99, 2.13], [8.43, 1.9, 2.1], [7.03, 4.22, 2.1], [5.65, 6.57, 2.14], [-2.44, 8.16, 4.36], [1.62, 1.11, 4.36], [0.27, 3.48, 4.31], [-1.08, 5.82, 4.33], [0.29, 8.16, 4.33], [4.35, 1.09, 4.34], [2.98, 3.46, 4.33], [1.63, 5.81, 4.33], [2.99, 8.16, 4.35], [7.07, 1.1, 4.33], [5.69, 3.45, 4.33], [4.32, 5.81, 4.34], [-5.18, 8.16, 4.36], [-1.1, 1.12, 4.32], [-2.45, 3.48, 4.31], [-3.82, 5.82, 4.34], [-1.07, 7.4, 6.57], [-2.45, 9.76, 6.57], [1.62, 2.7, 6.56], [0.28, 5.03, 6.57], [1.61, 7.39, 6.58], [0.26, 9.76, 6.53], [4.32, 2.72, 6.54], [2.98, 5.06, 6.59], [4.33, 7.39, 6.58], [2.98, 9.74, 6.54], [7.07, 2.7, 6.51], [5.71, 5.05, 6.53], [-3.81, 7.4, 6.57], [-5.18, 9.76, 6.54], [-1.09, 2.68, 6.52], [-2.43, 5.06, 6.54], [0.26, 6.59, 8.81], [-1.08, 9.0, 8.78], [2.98, 1.94, 8.78], [1.64, 4.24, 8.82], [2.95, 6.66, 8.81], [1.61, 9.02, 8.74], [5.68, 1.96, 8.68], [4.41, 4.33, 8.8], [5.72, 6.67, 8.8], [4.31, 9.01, 8.74], [8.39, 1.91, 8.73], [7.1, 4.28, 8.7], [-2.44, 6.62, 8.72], [-3.81, 9.02, 8.75], [0.24, 1.9, 8.78], [-1.11, 4.22, 8.71], [1.64, 5.72, 11.19], [-0.27, 7.73, 11.19], [-1.02, 10.79, 10.97], [3.42, 3.65, 11.19], [4.26, 6.14, 11.1], [2.53, 8.29, 11.17], [1.5, 10.64, 10.84], [6.1, 4.16, 11.1], [-5.37, 9.8, 11.08], [-1.77, 2.48, 11.26], [-0.91, 5.03, 11.17], [-3.12, 6.25, 11.27], [-2.66, 8.9, 11.18], [0.88, 3.0, 11.18], [-4.92, 7.63, 10.97]]}, "run_times": ["search for forms and paths on the learned potential PET-MAD, 21 runs (107 to 187 atoms): 2 to 1,894 s each on 8 vCPUs (AMD EPYC, Intel Xeon).", "search for forms and paths on the learned potential PET-MAD, 2 runs (186 to 188 atoms): 12,141 to 16,419 s each on 16 vCPUs (AMD EPYC).", "force constants on the learned potential PET-MAD, from which DFT's optimiser starts, 48 runs (186 to 187 atoms): 58 to 348 s each on 8 vCPUs (AMD EPYC, Intel Xeon).", "r²SCAN relaxations of forms, paths and saddles in the DFT code, 51 runs (186 to 187 atoms): 16 to 253 s each on one H100.", "r²SCAN single point, with a search for lower electronic states, in the DFT code, 10 runs (108 to 187 atoms): 42 to 119 s each on one H100.", "PBEsol stresses of the perfect crystal, for its lattice, in the DFT code (1 atoms): 5 s on 16 vCPUs (AMD EPYC).", "PBEsol single point, with a search for lower electronic states, in the DFT code, 6 runs (107 to 187 atoms): 23 to 49 s each on one H100.", "RPBE stresses of the perfect crystal, for its lattice, in the DFT code (1 atoms): 5 s on 16 vCPUs (AMD EPYC).", "RPBE single point, with a search for lower electronic states, in the DFT code, 6 runs (107 to 187 atoms): 22 to 50 s each on one H100.", "r²SCAN relaxations of forms, paths and saddles in the DFT code (186 atoms): 7,591 s on 16 vCPUs (Intel Xeon 6975P-C).", "r²SCAN single point, with a search for lower electronic states, in the DFT code, 2 runs (108 to 187 atoms): 49 to 92 s each on one H200.", "PBEsol single point, with a search for lower electronic states, in the DFT code, 2 runs (108 to 187 atoms): 20 to 44 s each on one H200.", "RPBE single point, with a search for lower electronic states, in the DFT code, 2 runs (108 to 187 atoms): 27 to 47 s each on one H200.", "r²SCAN relaxations of forms, paths and saddles in the DFT code, 3 runs (107 to 108 atoms): 422 to 1,919 s each on 8 vCPUs (Intel Xeon).", "r²SCAN single point, with a search for lower electronic states, in the DFT code, 2 runs (107 atoms): 363 to 620 s each on 16 vCPUs (AMD EPYC)."]}